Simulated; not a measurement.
{"material": "MnCu₂Al on AlSb(001)", "family": "metallic compounds on III–V and II–VI semiconductors", "design": {"semiconductor": "AlSb", "face": "(001)", "contact": "MnCu2Al"}, "name": "MnCu₂Al on AlSb(001)", "semiconductor": "AlSb", "semiconductor_face": "(001)", "contact": "MnCu2Al", "contact_structure": "relaxed from COD 5910083", "contact_space_group": "Fm-3m", "spin": "parallel moments", "terminating_element": null, "segregated_element": null, "method": "Periodic cells of alternating semiconductor and contact, each with two interfaces and its own orientation of the contact, which takes the strain. The learned potential PET-MAD chose each cell's endings and arrangement. Our DFT code then relaxed all but the semiconductor's middle in r²SCAN (PAW, 480 eV). A barrier joins r²SCAN's Fermi level to the bulk's HSE06 band edges through the electrostatic potential in that middle, with spin–orbit coupling in the valence edge. It and the interface energy are means of the cell's two interfaces. The interface energy is against the bulk semiconductor and the strained contact, whose strain energy is the learned potential's, at the chemical potentials given, and against the pure element for any added atoms. A relaxation has settled once its forces are under 0.12 eV/Å and the next step promises under 0.03 eV, or once they are under 0.35 eV/Å and two steps have gained under 0.03 eV.", "check_against_measurements": {"summary": "This method failed its comparison with measurements on such contacts. Against 47 published barriers of cleanly laid contacts on III–V crystals, nearly all pure metals and two on an antimony-covered face, it was 0.30 eV off (root mean square), and 0.19 eV too low on average. The difference between two contacts on one crystal was 0.22 eV off, which is worse than the 0.17 eV of predicting none, though the difference between two semiconductors under one metal did beat that. These compounds, the ordered alloys and interface energies are unchecked. So these values are this method's, and aren't known to be a real contact's.", "properties": {}}, "notes": ["with one cell, the barrier is that of the arrangement found, and another search could give a different one", "manganese's chemical potential is against its body-centred cubic crystal with parallel spins, and not the real α-Mn", "every interface is clean and at 0 K; the search lets the outer 3 to 4 Å of each crystal mix, which for a reactive metal can take up most or all of the contact, as that may be only 11 Å thick", "the search is short and can miss the lowest arrangement, and the barriers have no image lowering or band bending", "the k-mesh is shifted to leave out the zone's centre, so states at a band's very edge aren't sampled; a negative barrier means that the Fermi level lies in the band, and its size is rough", "VASP supplied the band edges' small steps from the k-mesh to the true extrema, and the spin–orbit shift", "the learned potential has no spin; in r²SCAN the moments were set parallel and no other order was tried, though the real crystal may be antiferromagnetic or nonmagnetic"], "caution": "Some of these results are doubtful; see the notes after them.", "electron_barrier_eV": 0.95, "hole_barrier_eV": 0.62, "hse06_band_gap_eV": 1.57, "interface_energy_J_per_m2": 1.43, "values_are": "means over the cells", "cells_without_a_result": 0, "barrier_standard_error_eV": 0.14, "barrier_standard_error_is": "from the 0.14 eV by which such a contact's cells usually scatter", "chemical_potentials_against_the_elements_eV": {"Al": -0.27, "Sb": -0.27, "Mn": -0.45, "Cu": -0.22}, "cells": [{"contact_face": "(100)", "contact_strains_percent": [4.6, 4.6], "area_angstrom2": 38.2, "formula": "Al28Cu20Mn12Sb16", "electron_barrier_eV": 0.95, "hole_barrier_eV": 0.62, "interface_energy_J_per_m2": 1.43, "rough_electron_barriers_at_the_semiconductors_upper_and_lower_faces_from_the_field_in_its_middle_eV": [1.02, 0.89], "k_mesh": [4, 4, 1], "largest_force_eV_per_angstrom": 0.129, "relaxation_settled": false, "thickest_mixed_layer_angstrom": 0.3, "contact_atoms": 42, "contact_atoms_over_3.6_angstrom_from_the_semiconductors": 28, "structure_from_the_learned_potential": {"lattice_angstrom": [[4.37, 4.37, 0.0], [-4.37, 4.37, 0.0], [0.481, 2.485, 38.331]], "species": ["Al", "Al", "Cu", "Mn", "Cu", "Cu", "Mn", "Al", "Al", "Mn", "Cu", "Mn", "Mn", "Al", "Mn", "Al", "Sb", "Sb", "Al", "Al", "Sb", "Sb", "Al", "Al", "Sb", "Sb", "Al", "Al", "Sb", "Sb", "Al", "Al", "Sb", "Sb", "Al", "Al", "Sb", "Sb", "Al", "Al", "Sb", "Sb", "Al", "Al", "Sb", "Sb", "Al", "Al", "Cu", "Cu", "Cu", "Cu", "Al", "Al", "Mn", "Mn", "Cu", "Cu", "Cu", "Cu", "Al", "Al", "Mn", "Mn", "Cu", "Cu", "Cu", "Cu", "Al", "Al", "Mn", "Mn", "Cu", "Cu", "Cu", "Cu"], "cartesian_positions_angstrom": [[-2.55, 3.994, -15.069], [1.718, 4.025, -15.067], [-0.742, 1.369, -15.028], [-0.641, 5.512, -15.01], [1.363, 6.16, -13.749], [1.308, 1.812, -13.793], [-0.335, 3.903, -13.69], [-0.34, 7.983, -13.66], [-0.972, 1.659, -12.434], [1.878, 3.955, -12.397], [-1.072, 6.035, -12.461], [-2.476, 3.907, -12.385], [-0.105, 3.9, -11.467], [0.954, 6.052, -11.25], [0.017, 8.37, -11.229], [1.259, 1.678, -11.161], [2.208, 3.7, -9.773], [-2.085, 3.432, -9.745], [-4.249, 4.561, -8.62], [0.028, 4.539, -8.484], [0.006, 2.276, -6.948], [-0.005, 6.716, -6.947], [-2.185, 2.185, -5.408], [2.185, 2.185, -5.408], [-2.185, 4.37, -3.863], [2.185, 4.37, -3.863], [0.0, 0.0, -2.318], [0.0, 4.37, -2.318], [0.0, 2.185, -0.772], [0.0, 6.555, -0.772], [2.185, 6.555, 0.772], [2.185, 2.185, 0.772], [-2.185, 4.37, 2.318], [2.185, 4.37, 2.318], [0.0, 0.0, 3.863], [0.0, 4.37, 3.863], [0.0, 2.185, 5.408], [0.0, 6.555, 5.408], [-2.186, 2.176, 6.954], [2.184, 2.176, 6.954], [-2.184, 4.36, 8.506], [2.186, 4.361, 8.506], [0.0, 0.022, 10.054], [0.0, 4.392, 10.054], [0.002, 2.2, 11.599], [0.002, 6.57, 11.6], [2.186, 2.359, 13.269], [-2.182, 2.36, 13.268], [0.002, 5.88, 14.316], [0.002, 1.504, 14.315], [-2.187, 4.539, 14.548], [2.185, 4.539, 14.547], [0.001, 8.062, 15.599], [0.001, 3.692, 15.59], [2.182, 2.327, 15.692], [-2.182, 2.327, 15.69], [0.003, 5.87, 16.886], [0.004, 1.495, 16.89], [2.186, 4.459, 16.993], [-2.183, 4.46, 16.994], [-2.178, 6.602, 18.234], [2.195, 6.604, 18.231], [-0.001, 3.677, 18.127], [-0.004, 8.054, 18.152], [2.189, 4.416, 19.486], [-2.179, 4.413, 19.492], [0.024, 5.858, 19.435], [0.025, 1.497, 19.464], [-0.014, 8.076, 20.695], [-0.002, 3.69, 20.689], [2.213, 6.575, 20.746], [-2.128, 6.59, 20.749], [0.029, 1.573, 22.067], [0.058, 5.877, 21.963], [-2.32, 4.379, 21.984], [2.145, 4.379, 21.999]]}, "structure_relaxed_in_r2scan": {"lattice_angstrom": [[4.37, 4.37, 0.0], [-4.37, 4.37, 0.0], [0.292, 2.366, 39.571]], "species": ["Al", "Al", "Cu", "Mn", "Cu", "Cu", "Mn", "Al", "Al", "Mn", "Cu", "Mn", "Mn", "Al", "Mn", "Al", "Sb", "Sb", "Al", "Al", "Sb", "Sb", "Al", "Al", "Sb", "Sb", "Al", "Al", "Sb", "Sb", "Al", "Al", "Sb", "Sb", "Al", "Al", "Sb", "Sb", "Al", "Al", "Sb", "Sb", "Al", "Al", "Sb", "Sb", "Al", "Al", "Cu", "Cu", "Cu", "Cu", "Al", "Al", "Mn", "Mn", "Cu", "Cu", "Cu", "Cu", "Al", "Al", "Mn", "Mn", "Cu", "Cu", "Cu", "Cu", "Al", "Al", "Mn", "Mn", "Cu", "Cu", "Cu", "Cu"], "cartesian_positions_angstrom": [[-2.312, 3.869, -15.659], [2.019, 3.916, -15.653], [-0.527, 1.489, -15.597], [-0.515, 5.942, -15.669], [1.652, 6.046, -14.255], [1.589, 1.617, -14.262], [-0.108, 3.701, -14.195], [-0.071, 8.105, -14.178], [-0.586, 1.622, -12.783], [2.169, 3.85, -12.837], [-0.671, 5.926, -12.966], [-2.29, 3.759, -12.778], [-0.057, 3.802, -11.323], [1.291, 5.92, -11.587], [-0.04, 8.288, -11.24], [1.726, 1.544, -11.483], [2.19, 3.481, -9.732], [-2.17, 3.329, -9.777], [-4.299, 4.546, -8.541], [-0.005, 4.544, -8.56], [0.002, 2.324, -6.945], [-0.002, 6.686, -6.951], [-2.185, 2.185, -5.408], [2.185, 2.185, -5.408], [-2.185, 4.37, -3.863], [2.185, 4.37, -3.863], [0.0, 0.0, -2.318], [0.0, 4.37, -2.318], [0.0, 2.185, -0.772], [0.0, 6.555, -0.772], [2.185, 6.555, 0.772], [2.185, 2.185, 0.772], [-2.185, 4.37, 2.318], [2.185, 4.37, 2.318], [0.0, 0.0, 3.863], [0.0, 4.37, 3.863], [0.0, 2.185, 5.408], [0.0, 6.555, 5.408], [-2.186, 2.178, 6.938], [2.185, 2.176, 6.939], [-2.187, 4.358, 8.474], [2.182, 4.363, 8.474], [-0.003, 0.018, 10.016], [-0.003, 4.387, 10.018], [-0.005, 2.193, 11.554], [-0.002, 6.566, 11.551], [2.177, 2.194, 13.186], [-2.191, 2.19, 13.186], [-0.011, 5.862, 14.317], [-0.013, 1.495, 14.338], [-2.2, 4.354, 14.496], [2.17, 4.354, 14.496], [-0.017, 8.155, 15.66], [-0.021, 3.792, 15.656], [2.17, 2.111, 15.761], [-2.204, 2.112, 15.763], [-0.019, 5.965, 17.039], [-0.022, 1.591, 17.038], [2.161, 4.278, 17.105], [-2.21, 4.277, 17.114], [-2.198, 6.362, 18.477], [2.169, 6.361, 18.482], [-0.027, 3.826, 18.438], [-0.029, 8.194, 18.453], [2.129, 4.189, 19.824], [-2.22, 4.186, 19.827], [0.002, 5.978, 19.856], [0.007, 1.625, 19.832], [-0.078, 8.255, 21.193], [-0.092, 3.849, 21.206], [2.21, 6.301, 21.206], [-2.162, 6.332, 21.194], [0.11, 1.728, 22.626], [0.088, 6.011, 22.612], [-2.302, 4.14, 22.566], [1.955, 4.123, 22.622]]}}], "notes_on_the_results": {"notes": ["the relaxation of cell 1 stopped before it had settled, so those values aren't a fully relaxed interface's", "the chemical potentials given are in the middle of the range that the two crystals allow; the search could add or remove atoms at those, as if from a reservoir, and the interface energy includes what that gained; had the two crystals been their only source, with pure elements left over, the same cells would give about 1.6 J/m², or less if those elements reacted in turn"]}, "run_times": ["structure search with the learned potential PET-MAD, 3 runs (76 to 159 atoms): 433 to 979 s each on 16 vCPUs (AMD EPYC, Intel Xeon).", "r²SCAN relaxation in our DFT code (76 atoms): 1,244 s on 16 vCPUs (AMD EPYC).", "r²SCAN single point in our DFT code (76 atoms): 534 s on 16 vCPUs (AMD EPYC)."]}